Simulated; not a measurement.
{"property": "formation energy and charge levels of a defect in a 2D semiconductor or insulator", "host": "monolayer BiOCl (matlockite type)", "formula": "BiOCl", "defect": "a vacancy on a site of O", "symbol": "v_O", "series": ["Atoms on a site of O, in monolayer BiOCl, with what is put in changing", "Monolayers with a vacancy on the site of an anion, with the host changing"], "method": "Plane-wave PAW DFT in our DFT code, on a free-standing monolayer that repeats only in its plane, with no symmetry and no vibrations. r²SCAN+rVV10 made 66 rough relaxations in a cell of 54 sites at one k-point, from different sites, remade bonds, random moves and net spins, and from the lowest neutral shapes among 120 relaxations in the learned potential PET-MAD and in another. r²SCAN+rVV10 relaxed the lowest few at each charge in the main cell of 150 sites at Γ, and HSE06, which has no dispersion here, relaxed the lowest few of those, and each charge's shape at the next. r²SCAN+rVV10 also tried HSE06's lowest. rev-vdW-DF2 relaxed only r²SCAN+rVV10's lowest, or failing that HSE06's. Each of these three functionals has its own lattice, which is held. Forces were brought under 0.025 eV/Å. The charges from −2 to +2 were tried. The screened hybrid is a single point on HSE06's structure. It is r²SCAN with a share of exact exchange that follows the sheet's calculated screening, from 16% at short range to 100% at long range. Spin–orbit coupling is only in the values that name it, which are single points with any moment along the normal. Each listed charge's lowest state in the main cell was tested by our DFT code's search for lower electronic states. A charged cell is corrected to a lone defect by our own form of the dielectric-slab correction (after Komsa and others, Phys. Rev. X 4, 031044), with r²SCAN+rVV10's static polarisabilities and the far atoms' potentials.", "lab_check_and_known_error": "This kind missed its lab check for levels, sites and ionisation energies, and passed it for the type of doping. The levels were measured by tunnelling in Mo and W dichalcogenides on substrates, while these sheets are free, and are themselves uncertain by 0.1 to 0.35 eV. With spin–orbit shifts added, HSE06's one-electron levels missed 21 measured depths by 0.30 eV on average (14% of the gap, against a mark of 10%), mostly by being shallower, and ordered 87% of clearly different pairs rightly. Its charge transition levels missed 12 by 0.29 eV (15%), the screened hybrid's by 0.27 (14%), and both ordered only 55% rightly. HSE06 had the measured type of doping in 24 of 26 cases, and the site, shape or spin in 10 of 14, some of them measured on thicker crystals, and two hosts' ionisation energies missed by 3% on average. Before doubtful measurements were set aside those were 25 of 29, 10 of 15 and, for three hosts, 6%. No formation energy was checked against a measurement. In r²SCAN+rVV10, and mostly in Mo and W dichalcogenides, a cell about twice as large moved formation energies and levels by 0.02 eV on average (under 1% of the mean energy or gap), though a shallow carrier's can move by 0.2. In that functional VASP repeated 49 formation energies to 0.02 eV on average (0.7% of their mean size), and 99 levels to under 0.01 eV (0.3% of the gap). In 59 cases from across this kind, a search with three times the starts found an HSE06 state that was over 0.1 eV lower (4% of a typical gap) at 10 of 195 charges, by up to 0.85 eV, though at none in a Mo or W dichalcogenide.", "definitions": "A defect counts as named while its guests stay near their sites and no other atom leaves its own by most of a bond. Other defects of the same atoms, such as swaps, weren't searched in full. Charge transition levels are thermodynamic, between the lowest shapes and spins found at each charge, and include the weakly screened energy of charging a sheet in vacuum. Of the band gaps, only the screened hybrid's and G₀W₀'s have that energy too, so a level just beyond another method's edge (a negative depth) can be inside a free sheet's gap. The screened hybrid's depths can be a few tenths of an eV too large, as its gap is mostly wider than G₀W₀'s and lacks spin–orbit coupling. A substrate or a dielectric would narrow the gap, and make donors and acceptors shallower. A carrier spreads over the cell if its mean weight on the outer half of the atoms is over 60% of that on all. A charge that is only such a carrier isn't counted, and a method that doesn't hold a charge has no value for its levels. A defect that is positive at mid-gap acts as a donor, and one that is negative as an acceptor, while a neutral one may still be a deep trap. There two charges are given where a level lies within 0.1 eV, and a neutral defect's spread carrier counts as given up. The screening length is 2π times the in-plane polarisability. One-electron levels are Kohn–Sham eigenvalues above that method's valence band, aligned by the far atoms with no charge correction. They're among the ten bands on either side of the last filled one, less those that spread over the cell. Without spin or spin–orbit coupling each holds two electrons. HSE06's solid reservoirs have r²SCAN+rVV10's cells, which are scaled to its own minimum unless they hold layers, chains or molecules. In a limit that is rich in one of the host's elements, the monolayer sets the other's, and no further compound is considered. A method in which the monolayer is unstable against its elements has no such limits. Heights count from the bent sheet, and nearest atoms are in Å from the defect's middle, with z along the normal. Moments are Hirshfeld's. A small v is a vacancy.", "notes": [], "host_values": {"lattice_constants_Å": {"HSE06": [3.855], "r²SCAN+rVV10": [3.851], "rev-vdW-DF2": [3.877]}, "bonds_in_HSE06_Å": {"Bi–O": [2.3], "Bi–Cl": [3.06]}, "band_gap_eV": {"HSE06": 3.77, "screened hybrid": 4.93, "r²SCAN+rVV10": 3.2, "rev-vdW-DF2": 2.75, "r²SCAN+rVV10 with spin–orbit coupling": 2.85, "G₀W₀ from r²SCAN, on HSE06's structure": 4.82}, "valence_band_from_the_vacuum_eV": {"HSE06": -8.18, "screened hybrid": -8.81, "r²SCAN+rVV10": -7.71, "rev-vdW-DF2": -7.66, "r²SCAN+rVV10 with spin–orbit coupling": -7.74}, "static_screening_length_in_r²SCAN+rVV10_Å": 226.0, "carriers_trapped_by_the_perfect_sheet": {"about": "In the same cells and methods, the sheet with no defect was searched for a pair of holes or of electrons that traps itself, from joined atoms and broken bonds, and in HSE06 for a single carrier, from a few distortions. A positive depth means that they are lower trapped than in the band, and a negative one that the state is metastable. No barrier to trapping was calculated, and none of this was checked against a measurement.", "states": [{"carriers": "two electrons", "structure_in_HSE06": "Of the host's atoms, these have drawn together: Bi–Bi from 3.86 to 3.00 Å. Of the host's atoms, these have drawn apart: Bi–O from 2.30 to 2.90 Å and Bi–O from 2.30 to 2.91 Å.", "transition": "(0/-2)", "below_the_conduction_band_eV": {"HSE06": -0.48, "screened hybrid": 0.02, "r²SCAN+rVV10": -0.71}}, {"carriers": "a hole", "structure_in_HSE06": "No bond is made or broken. The largest moment is 0.16 μB, on Bi.", "transition": "(+1/0)", "above_the_valence_band_eV": {"HSE06": -0.05, "screened hybrid": 0.51}}, {"carriers": "two holes", "structure_in_HSE06": "One O lies 1.30 Å sideways from a site of O, with 1 O at 1.45 Å and 2 Bi at 2.29 Å. From it, that site's other neighbours are 3 O at 3.00 (×2) and 3.87 Å and 2 Bi at 3.45 Å.", "transition": "(+2/0)", "above_the_valence_band_eV": {"HSE06": 0.07, "screened hybrid": 0.5, "r²SCAN+rVV10": -0.53}}]}, "formation_energy_eV_per_formula_unit": {"HSE06": -3.67, "r²SCAN+rVV10": -4.31, "rev-vdW-DF2": -4.11}}, "formation_energy_when_neutral_eV": {"from O₂ gas": {"HSE06": 3.81, "r²SCAN+rVV10": 4.26, "rev-vdW-DF2": 3.96}}, "charge_with_the_Fermi_level_at_mid_gap": {"HSE06": "+2", "screened hybrid": "+2", "r²SCAN+rVV10": "+2", "rev-vdW-DF2": "+2"}, "charges_stable_within_the_gap": {"HSE06": [2, 0, -2], "screened hybrid": [2, 0, -2]}, "charge_transition_levels": [{"transition": "(+2/+1)", "from_the_vacuum_eV": {"HSE06": -5.55, "screened hybrid": -5.65, "r²SCAN+rVV10": -5.63, "rev-vdW-DF2": -5.7, "r²SCAN+rVV10 with spin–orbit coupling": -5.73}, "above_the_valence_band_eV": {"HSE06": 2.63, "screened hybrid": 3.16, "r²SCAN+rVV10": 2.08, "rev-vdW-DF2": 1.96, "r²SCAN+rVV10 with spin–orbit coupling": 2.0}, "below_the_conduction_band_eV": {"HSE06": 1.14, "screened hybrid": 1.77, "r²SCAN+rVV10": 1.11, "rev-vdW-DF2": 0.79, "r²SCAN+rVV10 with spin–orbit coupling": 0.84}, "notes_on_the_results": {"caution": ["In HSE06 the charge +1 is never the lowest (negative U)."]}}, {"transition": "(+1/0)", "from_the_vacuum_eV": {"HSE06": -5.89, "screened hybrid": -5.93, "r²SCAN+rVV10": -5.84, "rev-vdW-DF2": -5.95, "r²SCAN+rVV10 with spin–orbit coupling": -6.01}, "above_the_valence_band_eV": {"HSE06": 2.29, "screened hybrid": 2.87, "r²SCAN+rVV10": 1.87, "rev-vdW-DF2": 1.71, "r²SCAN+rVV10 with spin–orbit coupling": 1.73}, "below_the_conduction_band_eV": {"HSE06": 1.48, "screened hybrid": 2.06, "r²SCAN+rVV10": 1.33, "rev-vdW-DF2": 1.04, "r²SCAN+rVV10 with spin–orbit coupling": 1.12}, "notes_on_the_results": {"caution": ["In HSE06 the charge +1 is never the lowest (negative U)."]}}, {"transition": "(0/-1)", "from_the_vacuum_eV": {"HSE06": -4.4, "screened hybrid": -4.43, "r²SCAN+rVV10": -4.33, "r²SCAN+rVV10 with spin–orbit coupling": -4.87}, "above_the_valence_band_eV": {"HSE06": 3.78, "screened hybrid": 4.38, "r²SCAN+rVV10": 3.38, "r²SCAN+rVV10 with spin–orbit coupling": 2.87}, "below_the_conduction_band_eV": {"HSE06": -0.01, "screened hybrid": 0.56, "r²SCAN+rVV10": -0.18, "r²SCAN+rVV10 with spin–orbit coupling": -0.02}, "notes_on_the_results": {"caution": ["In HSE06 the charge -1 is never the lowest (negative U)."]}}, {"transition": "(-1/-2)", "from_the_vacuum_eV": {"HSE06": -4.85, "screened hybrid": -4.82, "r²SCAN+rVV10": -4.58, "r²SCAN+rVV10 with spin–orbit coupling": -4.87}, "above_the_valence_band_eV": {"HSE06": 3.33, "screened hybrid": 3.99, "r²SCAN+rVV10": 3.14, "r²SCAN+rVV10 with spin–orbit coupling": 2.87}, "below_the_conduction_band_eV": {"HSE06": 0.44, "screened hybrid": 0.95, "r²SCAN+rVV10": 0.06, "r²SCAN+rVV10 with spin–orbit coupling": -0.02}, "notes_on_the_results": {"caution": ["In HSE06 the charge -1 is never the lowest (negative U)."]}}, {"transition": "(+2/0)", "from_the_vacuum_eV": {"HSE06": -5.72, "screened hybrid": -5.79, "r²SCAN+rVV10": -5.74, "rev-vdW-DF2": -5.83, "r²SCAN+rVV10 with spin–orbit coupling": -5.87}, "above_the_valence_band_eV": {"HSE06": 2.46, "screened hybrid": 3.02, "r²SCAN+rVV10": 1.98, "rev-vdW-DF2": 1.83, "r²SCAN+rVV10 with spin–orbit coupling": 1.87}, "below_the_conduction_band_eV": {"HSE06": 1.31, "screened hybrid": 1.92, "r²SCAN+rVV10": 1.22, "rev-vdW-DF2": 0.92, "r²SCAN+rVV10 with spin–orbit coupling": 0.98}}, {"transition": "(0/-2)", "from_the_vacuum_eV": {"HSE06": -4.63, "screened hybrid": -4.63, "r²SCAN+rVV10": -4.45, "rev-vdW-DF2": -4.58, "r²SCAN+rVV10 with spin–orbit coupling": -4.87}, "above_the_valence_band_eV": {"HSE06": 3.55, "screened hybrid": 4.18, "r²SCAN+rVV10": 3.26, "rev-vdW-DF2": 3.08, "r²SCAN+rVV10 with spin–orbit coupling": 2.87}, "below_the_conduction_band_eV": {"HSE06": 0.22, "screened hybrid": 0.75, "r²SCAN+rVV10": -0.06, "rev-vdW-DF2": -0.32, "r²SCAN+rVV10 with spin–orbit coupling": -0.02}}], "agreement_of_the_methods": "HSE06, r²SCAN+rVV10 and rev-vdW-DF2 agree on the sign of the formation energy from the elements, and span 0.45 eV, or 11% of the largest. HSE06, screened hybrid, r²SCAN+rVV10 and rev-vdW-DF2 agree on its charge at mid-gap. From the vacuum, the 4 functionals' (+2/+1) levels span 0.15 eV, or 4% of HSE06's gap. From the vacuum, the 4 functionals' (+1/0) levels span 0.11 eV, or 3% of HSE06's gap. From the vacuum, the 3 functionals' (0/-1) levels span 0.10 eV, or 3% of HSE06's gap. From the vacuum, the 3 functionals' (-1/-2) levels span 0.27 eV, or 7% of HSE06's gap. From the vacuum, the 4 functionals' (+2/0) levels span 0.11 eV, or 3% of HSE06's gap. From the vacuum, the 4 functionals' (0/-2) levels span 0.18 eV, or 5% of HSE06's gap.", "states": [{"charge": 2, "method": "HSE06", "net_spin_μB": 0, "structure": "A site of O is empty, and around it Bi–O is 2.35 Å, against 2.30 Å in the perfect sheet.", "one_electron_levels_in_the_gap_eV": {"HSE06": ["3.57: empty, 55% on Bi, 26% on O, 19% on Cl"], "r²SCAN+rVV10 with spin–orbit coupling": ["2.65 (×2): empty"]}, "charge_correction_eV": 2.13, "nearest_atoms": ["Bi 2.15 0.00 -1.42", "Bi -2.15 0.00 -1.42", "Bi 0.00 2.15 1.42", "Bi 0.00 -2.15 1.42", "O 1.85 1.85 0.00", "O 1.85 -1.86 0.00", "O -1.85 -1.86 0.00", "O -1.86 1.85 0.00", "Cl 0.00 1.89 -2.59", "Cl 1.89 0.00 2.60", "Cl 0.00 -1.89 -2.59", "Cl -1.89 0.00 2.59", "O 0.00 3.88 0.06", "O 0.00 -3.88 0.06", "O 3.88 0.00 -0.06", "O -3.88 0.00 -0.06", "Bi -1.91 -3.84 -1.24", "Bi 1.91 -3.84 -1.24", "Bi -3.84 -1.91 1.25", "Bi 3.84 -1.91 1.25", "Bi -3.84 1.91 1.25", "Bi -1.91 3.84 -1.25", "Bi 1.91 3.84 -1.24", "Bi 3.84 1.91 1.25"]}, {"charge": 1, "method": "HSE06", "net_spin_μB": 1, "structure": "A site of O is empty, and around it Bi–O is 2.32 Å, against 2.30 Å in the perfect sheet.", "largest_moments_μB": ["Bi 0.16", "Bi 0.16", "Bi 0.16", "Bi 0.16"], "one_electron_levels_in_the_gap_eV": {"HSE06": ["2.19: up, filled, 56% on Bi, 23% on Cl, 21% on O", "3.21: down, empty, 58% on Bi, 22% on O, 21% on Cl"], "r²SCAN+rVV10 with spin–orbit coupling": ["1.71: filled", "2.30: empty"]}, "charge_correction_eV": 0.53, "nearest_atoms": ["Bi -2.03 0.00 -1.31", "Bi 0.00 2.03 1.31", "Bi 0.00 -2.03 1.32", "Bi 2.03 0.00 -1.32", "O 1.91 1.91 0.00", "O -1.91 -1.91 0.00", "O 1.91 -1.91 0.00", "O -1.91 1.91 0.00", "Cl 0.00 -1.93 -2.63", "Cl 1.93 0.00 2.63", "Cl 0.00 1.93 -2.63", "Cl -1.93 0.00 2.63", "O 0.00 3.86 0.03", "O 0.00 -3.86 0.03", "O -3.86 0.00 -0.03", "O 3.86 0.00 -0.03", "Bi 1.92 3.85 -1.25", "Bi 1.92 -3.85 -1.25", "Bi -3.85 -1.92 1.25", "Bi -1.92 -3.85 -1.25", "Bi 3.85 -1.92 1.25", "Bi 3.85 1.92 1.25", "Bi -3.85 1.92 1.25", "Bi -1.92 3.85 -1.25"]}, {"charge": 0, "method": "HSE06", "net_spin_μB": 0, "structure": "A site of O is empty, and around it Bi–O is 2.31 (×5) and 2.33 (×3) Å, against 2.30 Å in the perfect sheet. Of the host's atoms, these have drawn together: Bi–Bi from 3.71 to 3.32 Å.", "one_electron_levels_in_the_gap_eV": {"HSE06": ["1.50: filled, 62% on Bi, 21% on Cl, 17% on O"], "r²SCAN+rVV10 with spin–orbit coupling": ["1.21 (×2): filled"]}, "nearest_atoms": ["Bi 0.02 -1.71 1.15", "Bi 1.73 -0.01 -1.14", "Bi -0.01 2.07 1.33", "Bi -2.07 0.01 -1.33", "O -1.90 1.90 0.00", "O 1.91 1.97 0.05", "O -1.97 -1.91 -0.05", "O 2.02 -2.02 0.00", "Cl 0.03 1.91 -2.63", "Cl -1.91 -0.03 2.63", "Cl 0.04 -1.93 -2.67", "Cl 1.93 -0.04 2.67", "O 3.83 0.00 0.04", "O 0.00 -3.84 -0.04", "O -3.88 0.02 -0.04", "O -0.02 3.88 0.04", "Bi -1.90 -3.85 -1.27", "Bi 3.85 1.90 1.27", "Bi -1.92 3.87 -1.24", "Bi -3.86 -1.95 1.24", "Bi -3.87 1.92 1.24", "Bi 1.95 3.86 -1.24", "Bi 1.95 -3.86 -1.27", "Bi 3.86 -1.95 1.27"]}, {"charge": -1, "method": "HSE06", "net_spin_μB": 1, "structure": "A site of O is empty, and around it Bi–O is 2.29 (×2), 2.31, 2.34 (×3), 2.37 and 2.48 Å, against 2.30 Å in the perfect sheet. Of the host's atoms, these have drawn together: Bi–Bi from 3.86 to 3.23 Å and Bi–Bi from 3.71 to 3.24 Å. Of the host's atoms, these have drawn apart: Bi–Cl from 3.06 to 3.59 Å, Bi–Cl from 3.06 to 3.68 Å and Bi–O from 2.30 to 2.89 Å.", "largest_moments_μB": ["Bi 0.25", "Bi 0.20", "Bi 0.20", "O 0.06", "Cl 0.06"], "one_electron_levels_in_the_gap_eV": {"HSE06": ["1.05: up, filled, 63% on Bi, 20% on Cl, 17% on O", "2.86: up, filled, 62% on Bi, 21% on Cl, 17% on O", "1.30: down, filled, 66% on Bi, 18% on Cl, 16% on O", "3.75: down, empty, 60% on Bi, 21% on O, 19% on Cl"], "r²SCAN+rVV10 with spin–orbit coupling": ["0.81: filled", "0.92: filled", "2.32: filled", "2.64: empty"]}, "charge_correction_eV": 0.53, "nearest_atoms": ["Bi -1.32 -0.01 -1.14", "Bi -0.06 -1.84 1.22", "Bi 1.91 0.06 -1.38", "Bi 0.04 2.13 1.35", "O -1.82 1.95 0.03", "O 1.92 -1.87 -0.07", "O 1.91 1.93 -0.04", "O -2.02 -2.09 0.03", "Cl 1.92 -0.01 2.63", "Cl -1.97 -0.05 2.70", "Cl -0.01 -2.02 -2.76", "Cl 0.07 2.13 -2.83", "O 0.01 -3.84 -0.03", "O 3.87 0.03 -0.04", "O 0.04 3.90 0.04", "O -3.94 -0.02 0.08", "Bi -3.83 1.84 1.23", "Bi 3.82 -1.89 1.20", "Bi 1.90 -3.83 -1.27", "Bi 3.87 1.91 1.20", "Bi -1.93 3.85 -1.25", "Bi -3.87 -1.93 1.24", "Bi -1.99 -3.87 -1.26", "Bi 1.95 3.90 -1.27"], "next_states_found": [{"higher_by_eV": {"HSE06": 0.04}, "net_spin_μB": 1, "structure": "A site of O is empty, and around it Bi–O is 2.33 (×3), 2.36 (×3) and 2.38 (×2) Å, against 2.30 Å in the perfect sheet. Of the host's atoms, these have drawn together: Bi–Bi from 3.71 to 3.28 Å and Bi–Bi from 3.71 to 3.29 Å. Of the host's atoms, these have drawn apart: Bi–Cl from 3.06 to 3.56 Å (×2)."}]}, {"charge": -2, "method": "HSE06", "net_spin_μB": 0, "structure": "A site of O is empty, and around it Bi–O is 2.25 (×2), 2.27, 2.35, 2.38 (×2), 2.75 and 2.86 Å, against 2.30 Å in the perfect sheet. Of the host's atoms, these have drawn together: Bi–Bi from 3.86 to 2.99 Å and Bi–Bi from 3.71 to 3.10 Å. Of the host's atoms, these have drawn apart: Bi–Cl from 3.06 to 3.60 Å, Bi–Cl from 3.06 to 3.65 Å, Bi–Cl from 3.06 to 3.67 Å, Bi–Cl from 3.06 to 3.80 Å and Bi–O from 2.30 to 2.79 Å, among others.", "one_electron_levels_in_the_gap_eV": {"HSE06": ["1.09: filled, 68% on Bi, 18% on Cl, 14% on O", "2.02: filled, 66% on Bi, 17% on Cl, 17% on O"], "r²SCAN+rVV10 with spin–orbit coupling": ["0.70 (×2): filled", "1.79 (×2): filled", "2.78 (×2): empty"]}, "charge_correction_eV": 2.19, "nearest_atoms": ["Bi 0.01 -1.21 1.16", "Bi -1.78 -0.13 -1.13", "Bi 0.36 1.71 1.69", "Bi 2.18 0.07 -1.27", "O 1.96 -1.81 -0.01", "O -1.89 1.91 0.12", "O 1.99 1.95 0.18", "O -2.32 -2.12 -0.22", "Cl 0.04 1.95 -2.56", "Cl -0.03 -1.97 -2.69", "Cl -2.04 -0.04 2.78", "O -3.85 0.00 0.06", "O 3.92 0.07 0.04", "O 0.05 3.96 0.07", "O -0.07 -3.98 -0.15", "Cl 2.26 0.62 3.30", "Bi -1.82 3.73 -1.11", "Bi 1.80 -3.81 -1.23", "Bi -3.75 1.88 1.29", "Bi 1.91 3.89 -1.11", "Bi 3.88 -1.96 1.27", "Bi -3.89 -2.05 1.21", "Bi -2.00 -3.93 -1.32", "Bi 4.01 2.01 1.35"], "next_states_found": [{"higher_by_eV": {"HSE06": 0.37}, "net_spin_μB": 0, "structure": "A site of O is empty, and around it Bi–O is 2.33 (×4), 2.37 (×2) and 2.39 (×2) Å, against 2.30 Å in the perfect sheet. Of the host's atoms, these have drawn together: Bi–Bi from 3.71 to 3.15 Å (×2)."}]}], "lowest_neutral_shapes_of_the_search": [{"method": "r²SCAN+rVV10, roughly, in the small cell", "above_the_lowest_eV": 0.0, "net_spin_μB": 0, "structure": "A site of O is empty, and around it Bi–O is 2.30 (×4) and 2.32 (×4) Å, against 2.30 Å in the perfect sheet. Of the host's atoms, these have drawn together: Bi–Bi from 3.72 to 3.33 Å."}, {"method": "r²SCAN+rVV10, roughly, in the small cell", "above_the_lowest_eV": 0.03, "net_spin_μB": 0, "structure": "A site of O is empty, and around it Bi–O is 2.30 (×7) and 2.31 Å, against 2.30 Å in the perfect sheet."}, {"method": "r²SCAN+rVV10, roughly, in the small cell", "above_the_lowest_eV": 2.28, "net_spin_μB": 0, "structure": "One Cl lies 0.90 Å outwards and 0.91 Å sideways from a site of Cl, with 2 Bi at 2.71 and 2.90 Å. From it, that site's other neighbours are 4 O at 3.61, 3.82, 4.42 and 4.63 Å and 2 Bi at 3.75 and 4.03 Å. A site of O is empty, and around it Bi–O is 2.20, 2.22, 2.29 (×3), 2.39, 2.44 and 3.42 Å, against 2.30 Å in the perfect sheet. Those two sites are 5.05 Å apart. Of the host's atoms, these have drawn together: Bi–Bi from 3.85 to 3.00 Å. Of the host's atoms, these have drawn apart: Bi–Cl from 3.06 to 3.66 Å, Bi–O from 2.30 to 2.80 Å and Bi–O from 2.30 to 3.42 Å."}], "run_times": ["r²SCAN+rVV10 single point in our DFT code (54 atoms): 20 s on 4 vCPUs (AMD EPYC).", "r²SCAN+rVV10 rough relaxations of the search, up to eight in turn, in our DFT code, 15 runs (53 atoms): 30 to 907 s each on 4 vCPUs (AMD EPYC, Intel Xeon).", "relaxations with a learned potential, and not DFT (53 atoms): 11 s on one shared H100.", "relaxations with the learned potential PET-MAD, and not DFT (53 atoms): 128 s on 16 vCPUs (Intel Xeon).", "r²SCAN+rVV10 single point in our DFT code, 7 runs (149 to 150 atoms): 54 to 467 s each on 16 vCPUs (AMD EPYC, Intel Xeon).", "r²SCAN+rVV10 relaxation in our DFT code, 10 runs (149 atoms): 76 to 364 s each on 16 vCPUs (AMD EPYC, Intel Xeon).", "HSE06 single point in our DFT code (150 atoms): 15 s on one H200.", "HSE06 relaxation in our DFT code, 12 runs (149 atoms): 283 to 1,819 s each on 16 vCPUs (AMD EPYC, AMD EPYC 9755, Intel Xeon).", "HSE06 relaxation in our DFT code, 3 runs (149 atoms): 19 to 27 s each on one H200.", "HSE06 relaxation in our DFT code (149 atoms): 16 s on one H100.", "HSE06 search for a lower electronic state in our DFT code, in which at least one calculation stopped for want of memory, 5 runs (149 atoms): 1,363 to 4,215 s each on 16 vCPUs (AMD EPYC 9755, Intel Xeon, Intel Xeon Platinum 8488C).", "HSE06 search for a lower electronic state in our DFT code, 5 runs (149 atoms): 686 to 2,608 s each on 60 vCPUs (AMD EPYC, Intel Xeon).", "r²SCAN+rVV10 search for a lower electronic state in our DFT code, 6 runs (149 atoms): 307 to 939 s each on 16 vCPUs (AMD EPYC 9755, Intel Xeon, Intel Xeon 6975P-C).", "screened hybrid single point in our DFT code (150 atoms): 45 s on one H200.", "screened hybrid single point with a search for a lower electronic state in our DFT code, 4 runs (149 atoms): 1,007 to 10,224 s each on 32 vCPUs (AMD EPYC, Intel Xeon).", "rev-vdW-DF2 single point in our DFT code (150 atoms): 45 s on 16 vCPUs (AMD EPYC).", "rev-vdW-DF2 relaxation with a search for a lower electronic state in our DFT code, 5 runs (149 atoms): 121 to 547 s each on 16 vCPUs (AMD EPYC, Intel Xeon).", "r²SCAN+rVV10 spin–orbit single point in our DFT code (150 atoms): 15 s on one H200.", "r²SCAN+rVV10 spin–orbit single point with a search for a lower electronic state in our DFT code, 4 runs (149 atoms): 134 to 530 s each on 32 vCPUs (AMD EPYC, Intel Xeon).", "HSE06 search for a lower electronic state in our DFT code (149 atoms): 851 s on 32 vCPUs (AMD EPYC).", "screened hybrid single point with a search for a lower electronic state in our DFT code (149 atoms): 144 s on one H100.", "r²SCAN+rVV10 spin–orbit single point with a search for a lower electronic state in our DFT code (149 atoms): 71 s on one H100."]}